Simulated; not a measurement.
{"formula": "Hf2Zr3Rh", "space_group": "Cmmm", "property": "electric field gradients and quadrupole couplings", "method": {"name": "r²SCAN", "program": "dft", "known_error": "In our tests on 74 crystals, 83 quadrupole couplings of various elements lay typically 10% from the measured ones, and within 25% four times in five, though small ones can be far off."}, "notes": ["The gradients are for atoms at rest. Vzz is the tensor's principal value of largest size. A coupling is the size of eQVzz/h, for the isotope's tabulated quadrupole moment Q (Stone, IAEA, INDC(NDS)-0833, 2021). A site's number counts its element's sites in the structure's order.", "Spin–orbit coupling is left out, which can move the gradients at and beside Hf. In our tests it moved some heavy elements' by next to nothing, and Bi's in Bi₂Se₃ by over half."], "caution": "Some of these results are doubtful; see the notes after them.", "structure": {"cell": {"a": 4.974, "b": 15.094, "c": 3.354}, "sites": [["Hf", "4i", 0, 0.3589, 0], ["Zr", "2a", 0, 0, 0], ["Zr", "4j", 0, 0.1797, 0.5], ["Rh", "2c", 0.5, 0, 0.5]], "relaxed_in": "r²SCAN", "starting_structure": "a calculated one from the Alexandria database"}, "values": {"sites": {"Hf": {"Vzz_1e21_V_per_m2": 12.7, "asymmetry": 0.11, "Vzz_axis": "along a", "isotope": "177Hf", "quadrupole_coupling_size_MHz": 1035, "highest_NQR_line_MHz": 222}, "Zr1": {"Vzz_1e21_V_per_m2": 4.58, "asymmetry": 0.3, "isotope": "91Zr", "quadrupole_coupling_size_MHz": 19.5, "highest_NQR_line_MHz": 5.75}, "Zr2": {"Vzz_1e21_V_per_m2": 5.35, "asymmetry": 0.02, "isotope": "91Zr", "quadrupole_coupling_size_MHz": 22.8, "highest_NQR_line_MHz": 6.83}, "Rh": {"Vzz_1e21_V_per_m2": -6.82, "asymmetry": 0.25}}}, "ground_state": {"method": "r²SCAN", "program": "dft", "energy_above_hull_meV_per_atom": 68, "magnetic_order": "none"}, "notes_on_the_results": {"notes": ["At Zr1, Zr2 and Rh, a coarser mesh of k-points may change the gradient by up to a quarter, or by 0.04 × 10²¹ V/m² where it is small."]}, "run_times": {"this_property": ["r²SCAN single point with electric field gradients (6 atoms, 3,072 k-points): 21 s on 16 vCPUs (AMD EPYC).", "r²SCAN single point with electric field gradients (6 atoms, 1,404 k-points): 40 s on 4 vCPUs (AMD EPYC).", "Together these used 8.3 vCPU-minutes."]}}